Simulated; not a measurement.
{"formula": "Zr2CSe", "space_group": "P6_3/mmc", "property": "relaxed structure and formation energy", "method": {"name": "r²SCAN", "program": "dft", "known_error": "On compounds other than oxides and halides in our tests, it missed measured formation enthalpies by 0.06 eV per atom and volumes by 1.6% on average. Its competing phases and elements may have used any of our builds. Put on one zero, their energies agreed within 0.13 meV per atom in nine of ten, but about one magnetic run in fifty ended in another state."}, "notes": ["A learned potential took the relaxation's first steps, and DFT finished it. No distortion of lower symmetry was looked for, except any that an order of spins or orbitals brings, so the crystal may be unstable against one.", "The hull is built from a list of measured and predicted phases of these elements, in the same method. Most of those were relaxed by a learned potential and then loosely by DFT, which in a few left the potential's cell as it was.", "In our tests the cohesive energies of 22 transition metals missed by 0.4 eV per atom on average, and a compound carries its elements' errors in proportion.", "The states at the Fermi level are averaged over about 0.1 eV.", "The formation energy is relative to ω-Zr (lower in r²SCAN than its usual form), graphite and trigonal Se.", "Our list of phases has no other structure of this formula, so none was compared."], "values": {"formation_energy_eV_per_atom": -1.39, "energy_above_hull_meV_per_atom": 0, "cohesive_energy_eV_per_atom": 6.77, "band_gap_eV": 0.0, "states_at_fermi_level_per_eV_per_atom": 0.17, "unenhanced_sommerfeld_coefficient_mJ_per_K2_per_mol_of_atoms": 0.4, "density_g_per_cm3": 6.88, "volume_Å3_per_atom": 16.5, "magnetic_order": "none", "dimensions_of_bonding": 3, "is_polar": false, "nearest_neighbours_Å": {"Zr–C": 2.34, "Zr–Se": 2.79}, "neighbours": {"Zr": "3 C at 2.34 Å, 3 Se at 2.79 Å and 9 Zr (3 at 3.13 and 6 at 3.48 Å) [ZrC₃Se₃ octahedron, angles 77 to 96°]", "C": "6 Zr at 2.34 Å", "Se": "6 Zr at 2.79 Å"}, "lowest_mixture_of_other_formulas": [{"formula": "ZrC", "space_group": "Fm-3m", "share_of_atoms": 0.5, "formation_energy_eV_per_atom": -1.003, "structure_is_from": "the Materials Project"}, {"formula": "ZrSe", "space_group": "P-6m2", "share_of_atoms": 0.5, "formation_energy_eV_per_atom": -1.554, "structure_is_from": "the Materials Project"}], "energy_above_that_mixture_meV_per_atom": -112}, "measured": ["Measured: band gap 0 eV (211 MAX phase, hexagonal, metallic, no gap)."], "structure": {"cell": {"a": 3.482, "c": 12.571}, "sites": [["Zr", "4f", "1/3", "2/3", 0.5956], ["C", "2a", 0, 0, 0], ["Se", "2c", "1/3", "2/3", 0.25]], "relaxed_in": "r²SCAN", "before_relaxation": {"source": "a calculated one, made by putting other elements into a structure from the Materials Project or the Crystallography Open Database and relaxing it with the learned potential PET-OMat", "space_group": "P6_3/mmc", "cell": {"a": 3.479, "c": 12.664}, "sites": [["Zr", "4f", "1/3", "2/3", 0.5949], ["C", "2a", 0, 0, 0], ["Se", "2c", "1/3", "2/3", 0.25]]}}, "notes_on_the_results": {"notes": ["Through its 3 C and 3 Se, Zr shares a face with 1 Zr, edges with 9 Zr, and corners with 9 Zr (Zr–C/Se–Zr 138 to 180°).", "The relaxed crystal is itself among the listed phases, one built by analogy with a form of Zr₂CS.", "No lower state came from starting with parallel spins.", "Its electrons could fill whole bands, but these overlap the next by at least 0.92 eV."]}, "run_times": {"relaxation_and_ground_state": ["r²SCAN single point, 4 runs (8 atoms): from 6 s (98 k-points, spin-polarised) to 12 s (300 k-points, spin-polarised, light settings) on 4 vCPUs, summing to 33 s.", "r²SCAN single point (8 atoms, 784 k-points): 4 s on 16 vCPUs (AMD EPYC).", "r²SCAN relaxation (8 atoms, 363 k-points, 6 steps): 8 s on 4 vCPUs (AMD EPYC 9R45).", "r²SCAN single point with band energies (8 atoms, 484 k-points, bands at 180 k-points): 9 s on 4 vCPUs (AMD EPYC 9R45).", "Together these used 4.4 vCPU-minutes."]}}